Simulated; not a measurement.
{"formula": "LiSc3I8", "space_group": "R-3m", "property": "Bader charges", "method": {"name": "r²SCAN+rVV10, with Bader's analysis of the density", "program": "our DFT code", "known_error": "In our tests on over 100 crystals, our DFT code's and VASP's mean charges of an element differed by 0.01 e in the median, and by about 0.3 e at most, in perchlorates, where our DFT code's match a calculation with all the electrons."}, "notes": ["A Bader charge is not an oxidation state: in a salt it's usually smaller, and in an alloy it also counts how the atoms share the space.", "Our own script averages the atoms' charges, and gives any maximum of the density on a bond between two like atoms of a non-metal or metalloid to those atoms.", "Electrons between the atoms, as in an electride, count as an atom's unless the density has a maximum there.", "The values leave out spin–orbit coupling.", "The remaining notes are on the crystal's structure and ground state.", "Without a U, r²SCAN+rVV10 can turn an insulating oxide or halide with moments into a metal.", "r²SCAN+rVV10 can give a metal moments that are too large, or that the real one lacks, and can choose the wrong order."], "caution": "The crystal's structure or ground state is in some doubt; see the notes after the results.", "structure": {"cell": {"a": 8.223, "c": 20.936}, "sites": [["Li", "3a", 0, 0, 0], ["Sc", "9e", 0.5, 0, 0], ["I", "6c", 0, 0, 0.249], ["I", "18h", 0.1661, 0.8339, 0.5848]], "relaxed_in": "r²SCAN+rVV10", "starting_structure": "a calculated one from the Alexandria database"}, "values": {"mean_charges_e": {"Li": 0.9, "Sc": 1.62, "I": -0.72}, "mean_basin_volumes_Å3": {"Li": 4.0, "Sc": 12.5, "I": 45.8}}, "ground_state": {"method": "r²SCAN+rVV10", "program": "our DFT code", "energy_above_hull_meV_per_atom": 1, "magnetic_order": "ferromagnetic", "kind_of_order_is_decided_in_this_method": false}, "notes_on_the_results": {"notes": ["The remaining notes are on the crystal's structure and ground state.", "The crystal's relaxation began in space group C2/m with 12 atoms in the primitive cell, and ended within 0.03 Å of the higher symmetry of space group R-3m.", "The magnetic order is undecided, since the lowest states are too close to rank with confidence."]}, "run_times": {"this_property": ["Our DFT code, r²SCAN+rVV10 single point with Bader charges (12 atoms, 6×6×6 k-mesh, spin-polarised): 60 s on 16 vCPUs (AMD EPYC)."]}}